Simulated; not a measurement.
{"formula": "LaAg2GeSi", "space_group": "I4mm", "property": "orbital make-up of the electronic states", "method": {"name": "r²SCAN, with Löwdin's projections of the states", "program": "our DFT code", "known_error": "In our tests on 61 crystals, our DFT code and VASP agreed within 0.05 eV on a centre and 1 point on a share nine times in ten, but another choice of orbitals often changes a share by 10 to 60% of itself, and typically moves a centre by 0.1 eV, or by 0.3 for an early metal's d and 0.7 for a metal's p."}, "notes": ["Our DFT code projects the states on free atoms' orbitals, made orthogonal by Löwdin's method, and our own script averages over energy, so counts and shares are approximate.", "A shell's centre is the mean energy of the middle 80% of its filled states, over all its element's atoms, and its marks are the means around their 10% and 90% points. Its count includes its share of the bonds, so a formally empty shell has one too.", "Energies are from the Fermi level, and states are counted down to −12 eV, or −17 for La 5d, Ge 4s, Ge 4p and Si 3p. A shell may have gaps between its marks, so its centre is a mean and needn't be a level. Weight in a distant band can pull a mark far out, and the centre too.", "Densities of states are of both spins, and are converged to about 5%, except beside narrow peaks and in dips. Those at the Fermi level are averaged over about 0.1 eV, so beside a steep edge they take in its tail.", "The rest of the states lies in shells that aren't named, such as most elements' outer s, or in no orbital, as between the atoms. Most metals' empty p shells aren't projected on, so their neighbours' counts and shares take in part of that weight.", "The d shell of La is wide enough to take in part of the neighbours' states, so its weight in the filled states and at the Fermi level can be too high.", "The f shell of La is empty in the free atom, so its count is mixed in from other states, and its weight in the filled states and at the Fermi level depends much on the projection."], "values": {"filled_shells": {"La 5d": {"electrons_per_atom": 2.2, "centre_eV": -2.61, "lower_mark_eV": -7.8, "upper_mark_eV": -0.5}, "La 4f": {"electrons_per_atom": 0.2, "centre_eV": -1.81, "lower_mark_eV": -5.9, "upper_mark_eV": -0.2}, "Ag 4d": {"electrons_per_atom": 9.7, "centre_eV": -5.4, "lower_mark_eV": -6.3, "upper_mark_eV": -4.1}, "Ge 4s": {"electrons_per_atom": 1.4, "centre_eV": -8.92, "lower_mark_eV": -10.3, "upper_mark_eV": -3.2}, "Ge 4p": {"electrons_per_atom": 3.1, "centre_eV": -2.99, "lower_mark_eV": -6.5, "upper_mark_eV": -0.9}, "Si 3p": {"electrons_per_atom": 3.1, "centre_eV": -3.18, "lower_mark_eV": -6.7, "upper_mark_eV": -0.9}}, "states_at_the_fermi_level_per_eV_per_atom": 0.24, "mean_states_per_eV_per_atom_in_ranges_from_the_fermi_level": {"−1.5 to 0 eV": 0.38, "−0.3 to 0 eV": 0.28, "0 to 0.3 eV": 0.22, "0 to 1.5 eV": 0.35}, "shares_at_the_fermi_level_percent": {"La 5d": 33, "Ge 4p": 21, "Si 3p": 20, "Ag 4d": 8, "La 4f": 6, "Ge 4s": 1, "the rest": 10}, "states_at_the_fermi_level_per_eV_per_atom_of_its_element": {"La 5d": 0.39, "La 4f": 0.075, "Ag 4d": 0.051, "Ge 4s": 0.018, "Ge 4p": 0.25, "Si 3p": 0.25}}, "structure": {"cell": {"a": 4.336, "c": 10.809}, "sites": [["La", "2a", 0, 0, 0], ["Ag", "4b", 0, 0.5, 0.2462], ["Ge", "2a", 0, 0, 0.3936], ["Si", "2a", 0, 0, 0.6151]], "relaxed_in": "r²SCAN", "starting_structure": "a calculated one from the Open Quantum Materials Database"}, "ground_state": {"method": "r²SCAN", "program": "our DFT code", "energy_above_hull_meV_per_atom": 0, "magnetic_order": "none"}, "notes_on_the_results": {"notes": ["Within 1.5 eV of the Fermi level the density of states, per eV and atom and averaged over about 0.1 eV, is highest (0.79) at the lower end of that range. Within 1.5 eV of the Fermi level it is lowest (0.18) at +0.45 eV."]}, "run_times": {"this_property": ["Our DFT code, r²SCAN single point with density of states (5 atoms, 9×9×9 k-mesh, 16×16×16 k-mesh for the density of states): 51 s on 4 vCPUs (AMD EPYC)."]}}